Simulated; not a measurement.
{"material": "perovskite SrTiO₃ with 1 Zr for Ti in 4 formula units, as a (001) film clamped to the lattice of SrMoO₃", "wanted": "its permittivity, soft modes and gap, as a capacitor's dielectric", "series": ["perovskite SrTiO₃ with 1 Zr for Ti in 4 formula units, as a (001) film clamped to the lattice of an electrode: the electrode changes", "perovskite SrTiO₃ with 1 M for Ti in 4 formula units, as a (001) film clamped to the lattice of SrMoO₃: M changes"], "method": "Plane-wave PAW DFT in VASP 6.6.1 (a patched build, r10), at 0 K and without spin, in a neutral periodic cell, Sr₄Ti₃ZrO₁₂. It has a cutoff of 600 eV, mostly the GW potentials, a correction for Pulay stress, and 16 k-points, moved a quarter of a step off Γ. The learned potential PET-MAD searched for distortions from 33 shaken starts, and PBEsol relaxed its lowest 3 minima and went on from the lowest. Each functional relaxed the atoms and the lattice itself, and went on downhill wherever a vibration at Γ was unstable, alone or with a strain, whose stiffness was taken from the learned potential. So only distortions with this cell's period were tried. The film is a bulk cell with no surfaces, which can stretch and shear out of its plane. Its strain is counted from the stress-free cell's lattice in the same functional, made cubic at its own volume, and is positive in tension. The electrode gives only its lattice, which is relaxed in that functional without spin. The misfit is between the two crystals' lattices, each averaged to its ideal phase's symmetry. Force constants are by central differences: along all 57 directions in PBEsol, and along the soft and polar ones (15 in r²SCAN+rVV10 and 15 in the LDA) in the others, with PBEsol's between the rest. Optical permittivities and Born charges are by perturbation theory, which VASP doesn't have for meta-GGAs. So each permittivity that is labelled r²SCAN+rVV10 has that functional's structure and forces, but PBEsol's optical part and Born charges on that structure. For fields of 1 MV/cm, the atoms are relaxed at fixed strain under the field's forces on their zero-field Born charges, with the symmetry that the field leaves. Gaps are on a finer mesh through Γ. A hybrid's is for the r²SCAN+rVV10 structure, as PBEsol's gap there plus the hybrid's change from it on a coarse mesh. The dielectric-dependent hybrid is PBE0 with its share of exact exchange set to 1 over PBEsol's mean optical permittivity there.", "definitions": "Permittivities are relative and at fixed strain, for one domain with classical ions at 0 K, and have no part from moving walls, hopping defects or carriers. a, b and c are the conventional axes of the ideal perovskite structure, as this cell deforms them. Where it shears them, values along a, b and c are along the three perpendicular directions that lie nearest to them. A mean is a third of the trace. A numerical range is for every force constant being 0.1 eV/Å² stiffer or softer, and a permittivity is given as over a value where a direction that carries a dipole is too flat to resolve. The permittivity between two fields is the change in electric displacement over the change in field, each applied to the relaxed cell. An axis's soft mode is the lowest transverse vibration that gives at least a tenth of the ions' permittivity along it, or else the one that gives most. Where several give about a tenth, a slight change in the forces can change which that is. Even with no strain, a film's plane can split equal vibrations, and so their share. A negative frequency is an imaginary one. A polar distortion is one that allows a polarisation which the ions on their ideal sites wouldn't, and may be only a dopant's off-centring. Shifts are from the nearest ideal sites, less the anions' mean shift. Their polarisation has no part from the electrons, and includes that of the atoms that move around a dopant or vacancy, which isn't ferroelectricity. Space groups hold within 0.012 Å, and coordinations are Hoppe's effective ones. A cell's framework is the bonds of the cations on Ti's sites, up to 1.3 times each one's mean length. The cell counts as its phase while it keeps most of the ideal framework's bonds, gains few others, and keeps roughly its shape, so it may be tilted, distorted, or rebuilt around a dopant.", "known_errors": ["Against measurements, where the first method is judged by marks that were set beforehand. In these checks alone, a cell with any polar distortion counts as having a 1/ε of 0, since none of the measured crystals is ferroelectric.", "1/ε of titanates and KTaO₃ at room temperature, in r²SCAN+rVV10, PBEsol and the LDA: 5 values are off by a mean 46%, 61% and 32%, or with signs −43%, −61% and −12% (mark 20%). That misses. Scored again afterwards, with each polar cell's own permittivity: 5 values are off by a mean 36%, 42% and 32%, or with signs −33%, −41% and −12%.", "1/ε of rutile, titanates and BaZrO₃ under 50 K, in r²SCAN+rVV10, PBEsol and the LDA: 6 values are off by a mean 32%, 49% and 31%, or with signs −27%, −49% and −2.7% (mark 20%). That misses.", "1/ε between undoped oxides or their axes, in r²SCAN+rVV10, PBEsol and the LDA: 20 changes are off by 23%, 24% and 26% of their mean size (mark 50%); the sign is right in 20, 20 and 20 of 20 (mark 80%). That passes. Scored again afterwards, with each polar cell's own permittivity: 20 changes are off by 24%, 26% and 26% of their mean size; the sign is right in 20, 19 and 20 of 20.", "1/ε with doping or alloying, in rutile, perovskites and MgO, where Al in rutile has only a sign, in r²SCAN+rVV10, PBEsol and the LDA: 7 changes are off by 132%, 122% and 136% of their mean size (mark 50%); the sign is right in 8, 5 and 7 of 10 (mark 80%). That misses. Scored again afterwards, with each polar cell's own permittivity: 7 changes are off by 62%, 72% and 63% of their mean size; the sign is right in 8, 6 and 7 of 10.", "Whether a crystal, alloy or strained film is ferroelectric when cold, in r²SCAN+rVV10, PBEsol and the LDA: it's right in 17, 15 and 17 of 19 (mark 80%). That passes.", "Anatase's soft mode under strain, with no measurement on strained rutile, in r²SCAN+rVV10, PBEsol and the LDA: 3 changes are off by 113%, 121% and 62% of their mean size (mark 50%); the sign is right in 3, 3 and 3 of 3 (mark 100%). That misses.", "SrTiO₃'s permittivity between ±1 MV/cm at room temperature, from a fit that is probably extrapolated, and which of two directions in rutile a field lowers more, in r²SCAN+rVV10, PBEsol and the LDA: 1 value is off by 39%, 54% and 17%, or with signs 39%, 54% and 17% (mark 30%); the sign is right in 1, 1 and 1 of 1 (mark 100%). That misses.", "Undoped oxides' soft modes at room temperature, in r²SCAN+rVV10, PBEsol and the LDA: 11 values are off by a mean 17%, 27% and 15%, or with signs −14%, −27% and −9% (mark 15%). That misses.", "Lattice constants from rutile to RuO₂, IrO₂ and SnO₂, in r²SCAN+rVV10, PBEsol and the LDA: 6 changes are off by 10%, 17% and 16% of their mean size (mark 20%); the sign is right in 6, 6 and 6 of 6 (mark 100%). That passes.", "Undoped oxides' lattice constants at room temperature, in r²SCAN+rVV10, PBEsol and the LDA: 12 values are off by a mean 0.2%, 0.3% and 1.2%, or with signs −0.2%, −0.3% and −1.2% (mark 0.5%). That passes.", "Undoped oxides' optical permittivity, which for the first method is PBEsol's on its structure, in r²SCAN+rVV10, PBEsol and the LDA: 7 values are off by a mean 15%, 16% and 15%, or with signs 15%, 16% and 15% (mark 10%). That misses.", "Undoped oxides' gaps, mostly optical ones, in HSE06, the dielectric-dependent hybrid, r²SCAN+rVV10, PBEsol and the LDA: 18 values are off by a mean 8%, 6%, 29%, 42% and 40%, or with signs −2.6%, 3.0%, −29%, −42% and −40% (mark 10%); 11 changes are off by 38%, 20%, 38%, 48% and 43% of their mean size (mark 50%); the sign is right in 10, 11, 10, 9 and 10 of 11 (mark 80%). That passes.", "Undoped SrTiO₃ is slightly ferroelectric here in r²SCAN+rVV10 and PBEsol, but not in the LDA, so a change that undoes this can raise its permittivity. The real crystal isn't polar even when cold, because of its ions' quantum motion, which is left out here.", "A ferroelectric cell's permittivity is that of one frozen domain. So a dopant or strain that makes it more polar can lower it here, and yet raise it at room temperature, by bringing the Curie point nearer. No such permittivity has a check against measurements.", "A finer k-mesh moved a soft mode's force constant by up to 0.1 eV/Å² in rutile, anatase and SrTiO₃, which is about 3% of a permittivity of 100, and 30% of one of 1,000. Equivalent axes can differ by as much. Four cases were repeated whole on finer meshes, which moved their gaps by under 1%.", "In the first 63 repeats in Quantum ESPRESSO, with other potentials, PBEsol's 1/ε differed by a median 3%. Soft crystals differed more: KTaO₃'s permittivity was about 330 here and 2,500 there, and BaO's 109 and 75.", "A doped cell is one arrangement, and not an average over them. So the arrangement, and the cell's shape, can decide the sign of a change, and of a trend with the share.", "The learned potential slightly favours polar forms. Of the first 135 cells that were searched again from another seed, two ended lower, by 1 and 4 meV per formula unit. "], "doubts": ["Some of these results are doubtful; see the notes after them."], "static_permittivity_normal_to_the_film": {"r²SCAN+rVV10": 49.2, "PBEsol": 50.6, "LDA": 58.1}, "static_permittivity_along_a_b_c": {"r²SCAN+rVV10": [84.4, 79.7, 49.2], "PBEsol": [82.3, 76.5, 50.6], "LDA": [98.0, 83.2, 58.1]}, "mean_static_permittivity": {"r²SCAN+rVV10": 71.1, "PBEsol": 69.8, "LDA": 79.8}, "principal_static_permittivities": {"r²SCAN+rVV10": [49.1, 71.6, 92.5], "PBEsol": [50.4, 71.5, 87.5], "LDA": [57.5, 81.5, 100]}, "optical_permittivity_along_a_b_c": {"PBEsol on the r²SCAN+rVV10 structure": [5.56, 5.55, 5.5], "PBEsol": [5.54, 5.53, 5.46], "LDA": [5.62, 5.6, 5.58]}, "normal to the film": {"static_permittivity's_numerical_range": {"r²SCAN+rVV10": [46.9, 53.3], "PBEsol": [47.8, 56.6], "LDA": [54.5, 65.4]}, "permittivity_between_fields_of_±1_MV_per_cm": {"r²SCAN+rVV10": 52.0, "PBEsol": 52.0, "LDA": 200}, "polarisation_gained_in_each_field_uC_per_cm2": {"r²SCAN+rVV10": [5.06, 3.97], "PBEsol": [4.92, 4.11], "LDA": [30.74, 4.49]}, "energy_stored_in_each_field_J_per_cm3": {"r²SCAN+rVV10": [2.72, 1.93], "PBEsol": [2.57, 2.0], "LDA": [4.71, 2.17]}}, "soft_mode_along_a_b_c_per_cm": {"r²SCAN+rVV10": [136, 97, 158], "PBEsol": [94, 89, 151], "LDA": [33, 91, 156]}, "its_share_of_the_ions'_permittivity": {"r²SCAN+rVV10": [0.17, 0.12, 0.14], "PBEsol": [0.11, 0.11, 0.14], "LDA": [0.13, 0.14, 0.16]}, "the_cell's_lowest_and_highest_optical_vibration_per_cm": {"PBEsol": [37, 812]}, "gap_eV": {"r²SCAN+rVV10": 2.76, "PBEsol": 2.42, "LDA": 2.31, "HSE06": 3.9, "dielectric-dependent hybrid": 4.02}, "dielectric-dependent_hybrid's_share_of_exact_exchange": 0.181, "space_group": {"r²SCAN+rVV10": "P1, with a polar distortion", "PBEsol": "P1, with a polar distortion", "LDA": "P1, with a polar distortion"}, "a_b_c_A": {"r²SCAN+rVV10": [3.961, 3.961, 3.97], "PBEsol": [3.951, 3.951, 3.964], "LDA": [3.919, 3.919, 3.922]}, "angles_deg": {"r²SCAN+rVV10": [89.9, 89.9, 90.0], "PBEsol": [89.9, 89.9, 90.0], "LDA": [89.8, 89.8, 90.0]}, "volume_per_formula_unit_A3": {"r²SCAN+rVV10": 62.28, "PBEsol": 61.88, "LDA": 60.23}, "mean_polar_shift_of_Ti_along_a_b_c_A": {"r²SCAN+rVV10": [0.062, 0.063, -0.081], "PBEsol": [0.068, 0.07, -0.09], "LDA": [0.057, 0.06, -0.072]}, "polarisation_of_the_ions'_shifts_by_formal_charges_uC_per_cm2": {"r²SCAN+rVV10": 14.8, "PBEsol": 17.0, "LDA": 14.5}, "mean_angle_at_the_anions_that_join_octahedra_deg": {"r²SCAN+rVV10": 166.6, "PBEsol": 165.2, "LDA": 165.0}, "as_a_film": {"normal_along_a_b_c": [0.0, 0.0, 1.0], "electrode's_a_A": {"r²SCAN+rVV10": [3.961], "PBEsol": [3.951], "LDA": [3.919]}, "strain_of_a_that_sets_the_plane_percent": {"r²SCAN+rVV10": [0.21], "PBEsol": [0.1], "LDA": [0.28]}, "mean_stress_in_the_plane_GPa": {"r²SCAN+rVV10": 1.5, "PBEsol": 1.1, "LDA": 1.8}, "energy_over_the_stress-free_cell_meV_per_formula_unit": {"r²SCAN+rVV10": 5.0, "PBEsol": 2.6, "LDA": 6.2}}, "what_explains_them_in_r²SCAN+rVV10": {"by_element": {"Sr": {"mean_bond_A": 2.74, "shortest_bond_A": 2.551, "coordination": 10.5, "largest_shift_A": 0.13, "mean_PBEsol_born_charge_along_a_b_c_e": [2.52, 2.52, 2.58]}, "Zr": {"mean_bond_A": 2.072, "shortest_bond_A": 2.055, "coordination": 6.0, "largest_shift_A": 0.04, "mean_PBEsol_born_charge_along_a_b_c_e": [6.47, 6.46, 6.54]}, "Ti": {"mean_bond_A": 1.949, "shortest_bond_A": 1.857, "coordination": 5.6, "largest_shift_A": 0.15, "mean_PBEsol_born_charge_along_a_b_c_e": [6.46, 6.45, 6.29]}, "O": {"largest_shift_A": 0.36, "mean_PBEsol_born_charge_along_a_b_c_e": [-2.99, -2.99, -2.98]}}, "framework's_bonds": {"ideal": 24, "lost": 0, "new": 0}, "valence_edge": {"over_the_mean_potential_at_the_oxygen_cores_eV": 121.97, "elements'_shares": {"O": 0.97}}, "conduction_edge": {"over_the_mean_potential_at_the_oxygen_cores_eV": 124.73, "elements'_shares": {"Ti": 0.9, "O": 0.08}}}, "changes": {"from": "perovskite SrTiO₃ with 1 Zr for Ti in 4 formula units, as a (001) film at 0% biaxial strain", "1000 over the static permittivity normal to the film": {"r²SCAN+rVV10": 0.0, "PBEsol": 0.1, "LDA": 0.2, "methods_agree_on_the_sign": "too close to tell"}, "1000 over the mean static permittivity": {"r²SCAN+rVV10": 1.2, "PBEsol": 0.3, "LDA": 2.0, "methods_agree_on_the_sign": "too close to tell"}, "the permittivity between fields of ±1 MV/cm normal to the film": {"r²SCAN+rVV10": 0.6, "PBEsol": -0.1, "LDA": 130.1, "methods_agree_on_the_sign": "too close to tell"}, "the gap, in eV": {"r²SCAN+rVV10": 0.05, "PBEsol": 0.03, "LDA": 0.07, "HSE06": 0.06, "dielectric-dependent hybrid": 0.07, "methods_agree_on_the_sign": "yes"}}, "r²SCAN+rVV10_structure": {"cell_A": [[3.961, 3.961, 0.0], [3.961, -3.961, 0.0], [-0.012, -0.014, -7.939]], "fractional_positions": {"Sr": "0.0130 0.9999 0.4949; 0.0011 0.9978 0.0119; 0.5110 0.5004 0.4949; 0.5040 0.5018 0.0118", "Zr": "0.0012 0.4993 0.7502", "Ti": "0.0154 0.4996 0.2500; 0.5017 0.9993 0.7619; 0.5148 0.0011 0.2600", "O": "0.9931 0.4686 0.4892; 0.9903 0.5309 0.0079; 0.2136 0.1994 0.7627; 0.4914 0.0300 0.4924; 0.2501 0.2575 0.2320; 0.5001 0.9710 0.9975; 0.2960 0.7177 0.7328; 0.2389 0.7544 0.2604; 0.6971 0.2835 0.7611; 0.7795 0.7985 0.7310; 0.7496 0.2426 0.2343; 0.7381 0.7468 0.2633"}}, "notes_on_the_results": {"doubts": ["The dopants have one of several orientations to the film, the same at every strain. In the stress-free cell, PBEsol's permittivity is 52.5 normal to this plane, and 52.5 to 111 over the planes that are equivalent without dopants or distortions.", "In the LDA a field of 1 MV/cm seems to switch the cell to another polarisation or form, which may even lie slightly lower, so the permittivity between the fields includes that jump, and may not be reversible.", "In r²SCAN+rVV10, PBEsol and the LDA the cell is polar, so its permittivity may be a frozen ferroelectric's, and far from that at room temperature."]}, "run_times": ["a search with the learned potential PET-MAD, 3 runs (20 atoms): 86 to 143 s each on 16 vCPUs (AMD EPYC, Intel Xeon).", "PBEsol relaxation in VASP, 9 runs (20 atoms): 188 to 1,094 s each on 16 vCPUs (AMD EPYC, Intel Xeon).", "PBEsol forces on displaced atoms in VASP, 14 runs (20 atoms): 722 to 1,348 s each on 16 vCPUs (AMD EPYC, Intel Xeon).", "r²SCAN+rVV10 relaxation in VASP, 4 runs (20 atoms): 583 to 2,019 s each on 16 vCPUs (AMD EPYC, Intel Xeon).", "PBEsol permittivity and Born charges by perturbation theory in VASP, 3 runs (20 atoms): 644 to 700 s each on 16 vCPUs (AMD EPYC).", "r²SCAN+rVV10 forces on displaced atoms in VASP, 16 runs (20 atoms): 502 to 4,175 s each on 16 vCPUs (AMD EPYC).", "r²SCAN+rVV10 relaxation under constant forces in VASP, 2 runs (20 atoms): 993 to 1,138 s each on 16 vCPUs (AMD EPYC, Intel Xeon).", "r²SCAN+rVV10 levels on a fine mesh in VASP (20 atoms): 319 s on 16 vCPUs (AMD EPYC).", "PBEsol relaxation under constant forces in VASP, 2 runs (20 atoms): 174 to 286 s each on 16 vCPUs (AMD EPYC).", "PBEsol levels on a fine mesh in VASP, 3 runs (20 atoms): 171 to 363 s each on 16 vCPUs (AMD EPYC).", "LDA relaxation in VASP, 3 runs (20 atoms): 511 to 934 s each on 16 vCPUs (AMD EPYC, Intel Xeon).", "LDA forces on displaced atoms in VASP, 7 runs (20 atoms): 214 to 834 s each on 16 vCPUs (AMD EPYC).", "LDA permittivity and Born charges by perturbation theory in VASP (20 atoms): 427 s on 16 vCPUs (Intel Xeon).", "LDA relaxation under constant forces in VASP, 3 runs (20 atoms): 102 to 1,223 s each on 16 vCPUs (AMD EPYC, Intel Xeon).", "LDA levels on a fine mesh in VASP (20 atoms): 183 s on 16 vCPUs (AMD EPYC).", "HSE06 single point in VASP, 2 runs (20 atoms): 494 to 517 s each on 32 vCPUs (AMD EPYC).", "dielectric-dependent hybrid single point in VASP (20 atoms): 425 s on 32 vCPUs (AMD EPYC)."]}